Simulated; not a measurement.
{"formula": "Na2Ga2GeS6", "space_group": "Fdd2", "property": "relaxed structure and ground state", "method": {"name": "RPBE", "program": "dft", "in_general": "The crystal is relaxed with density functional theory in a plane-wave PAW code, using RPBE, a GGA functional, with spin. DFT starts from a learned potential's guess (PET-MAD or PET-OMat) where that lies near the starting structure, and from the starting structure too where the guess goes far. A few collinear magnetic orders are tried wherever a moment survives, and the relaxation keeps the starting symmetry unless such an order lowers it. All this is at 0 K, for perfectly ordered crystals, without zero-point energy, spin–orbit coupling, a Hubbard U or long-range dispersion forces."}, "structure": {"cell": {"a": 12.751, "b": 23.458, "c": 7.677}, "sites": [["Na", "16b", 0.0843, 0.2075, 0], ["Ga", "16b", 0.1051, 0.1186, 0.5381], ["Ge", "8a", 0, 0, 0.2635], ["S", "16b", 0.0552, 0.4282, 0.5926], ["S", "16b", 0.0711, 0.3634, 0.0633], ["S", "16b", 0.1117, 0.2764, 0.6806]], "relaxed_in": "RPBE", "starting_structure": "a measured one from the Crystallography Open Database", "before_relaxation": {"space_group": "Fdd2", "cell": {"a": 12.405, "b": 22.73, "c": 7.274}, "sites": [["Na", "16b", 0.0814, 0.2052, 0], ["Ga", "16b", 0.1151, 0.1153, 0.5307], ["Ge", "8a", 0, 0, 0.259], ["S", "16b", 0.0478, 0.4241, 0.5792], ["S", "16b", 0.0608, 0.3635, 0.0667], ["S", "16b", 0.1069, 0.2725, 0.6837]]}}, "values": {"volume_Å3_per_atom": 26.09, "density_g_per_cm3": 2.61, "formation_energy_eV_per_atom": -0.798, "band_gap_eV": 2.58, "least_direct_gap_eV": 2.58, "magnetic_order": "none"}, "measured": ["Measured at an unlisted temperature: a = 12.405 Å, b = 22.730 Å and c = 7.274 Å (Yohannan and Vidyasagar, Journal of Solid State Chemistry, 2016; COD 1561497). The relaxed volume is 12.0% larger. In the measured cell, the relaxed fractional coordinates put every atom within 0.16 Å of its measured place."], "notes_on_the_results": {"notes": ["Relaxed Na₂Ga₂GeS₆: space group Fdd2, 22 atoms in the primitive cell, 26.09 Å³ per atom, 2.61 g/cm³", "Neighbours: Na has 4 S at 2.88 to 3.06 Å [NaS₄, with angles of 88 to 141°]. Ga has 4 S (1 at 2.29, 1 at 2.32 and 2 at 2.35 Å) [GaS₄ tetrahedron, angles 101 to 115°]. Ge has 4 S (2 at 2.25 and 2 at 2.27 Å) [GeS₄ tetrahedron]. S1 has 1 Ge at 2.25 Å, 1 Ga at 2.35 Å (Ge–S–Ga 103°) and 1 Na at 3.06 Å. S2 has 2 Ga at 2.29 and 2.32 Å (108° apart) and 1 Na at 2.89 Å. S3 has 1 Ge at 2.27 Å, 1 Ga at 2.35 Å (Ge–S–Ga 108°) and 2 Na at 2.88 and 2.96 Å. The shortest Ga–Ge distance is 3.60 Å and Ga–Ga 3.73 Å.", "Formation energy: −0.798 eV per atom, from bcc Na (space group Im-3m), α-Ga (space group Cmce), Ge (space group Fd-3m) and orthorhombic S₈ (space group Fddd).", "Magnetism: no moments survive from a start with parallel spins.", "Band gap (RPBE): 2.58 eV, direct, at Γ."]}, "run_times": {"this_calculation": ["RPBE single point, 2 runs (22 atoms): 18 s (75 k-points) and 20 s (21 k-points, spin-polarised) on 4 vCPUs (AMD EPYC).", "RPBE relaxation (22 atoms, 21 k-points, 8 steps): 25 s on 4 vCPUs (AMD EPYC).", "RPBE single point with band energies, 2 runs (22 atoms, 15 k-points): 11 s (bands at 4 k-points) and 17 s (bands at 27 k-points) on 4 vCPUs (AMD EPYC).", "Together these used 6.1 vCPU-minutes."]}}